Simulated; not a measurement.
{"formula": "KNaPtH6", "space_group": "P312", "property": "band gap", "method": {"name": "HSE06, without phonons or spin–orbit coupling, but for the values that name the coupling", "program": "dft", "known_error": "In our tests on nine compounds of Pd, Pt or Ir without moments, none an oxide, fluoride or chloride, HSE06 missed the measured gap by 0.3 eV on average, either way."}, "notes": ["HSE06's band edges were sought on its k-mesh, at points where the ground state's bands lie at or near their edges, and where its own levels pointed to a narrower gap. So a place that symmetry doesn't fix is usually taken from those bands, and is only rough.", "The change that spin–orbit coupling makes to the gap is from HSE06 made self-consistent with it.", "Coordinates of k are in the reciprocal axes of the conventional cell."], "values": {"band_gap_eV": 4.94, "gap_type": "indirect", "valence_top_at": "near k = (0, 0, 0.38)", "conduction_bottom_at": "L", "least_direct_gap_eV": 5.32, "least_direct_gap_at": "L", "band_gap_with_spin_orbit_eV": 4.74, "least_direct_gap_with_spin_orbit_eV": 5.28}, "structure": {"cell": {"a": 5.329, "c": 5.294}, "sites": [["K", "1a", 0, 0, 0], ["Na", "1d", "1/3", "2/3", 0.5], ["Pt", "1f", "2/3", "1/3", 0.5], ["H", "6l", 0.4212, 0.0889, 0.6852]], "relaxed_in": "r²SCAN", "starting_structure": "a calculated one from the Alexandria database"}, "ground_state": {"method": "r²SCAN", "program": "dft", "energy_above_hull_meV_per_atom": 77, "band_gap_eV": 4.31, "band_gap_with_spin_orbit_eV": 4.12, "magnetic_order": "none"}, "run_times": {"this_property": ["HSE06 single point with band energies, 2 runs (9 atoms, 4×4×4 k-mesh): 7 s (bands at 3 k-points) and 10 s (bands at 2 k-points) on 16 vCPUs.", "HSE06+SOC single point with band energies (9 atoms, 4×4×4 k-mesh, bands at 2 k-points): 36 s on 16 vCPUs (AMD EPYC).", "Together these used 14 vCPU-minutes."]}}